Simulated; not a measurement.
{"formula": "SrPt2Bi2", "space_group": "P2_1/m", "property": "Bader charges", "method": {"name": "r²SCAN+rVV10, with Bader's analysis of the density", "program": "our DFT code", "known_error": "In our tests on over 100 crystals, our DFT code's and VASP's mean charges of an element differed by 0.01 e in the median, and by about 0.3 e at most, in perchlorates, where our DFT code's match a calculation with all the electrons."}, "notes": ["Sites are numbered by element in the order of the structure's list, and are given only where an element's atoms differ by 0.05 e or more.", "A Bader charge is not an oxidation state: in a salt it's usually smaller, and in an alloy it also counts how the atoms share the space.", "Our own script averages the atoms' charges, and gives any maximum of the density on a bond between two like atoms of a non-metal or metalloid to those atoms.", "Electrons between the atoms, as in an electride, count as an atom's unless the density has a maximum there.", "The values leave out spin–orbit coupling."], "caution": "The crystal's structure or ground state is in some doubt; see the notes after the results.", "values": {"mean_charges_e": {"Sr": 1.45, "Pt": -1.04, "Bi": 0.31}, "charges_of_unlike_sites_e": {"Pt1": -1.13, "Pt2": -0.95, "Bi1": 0.36, "Bi2": 0.27}, "mean_basin_volumes_Å3": {"Sr": 20.1, "Pt": 26.9, "Bi": 26.0}}, "structure": {"cell": {"a": 5.047, "b": 4.74, "c": 10.555, "beta": 94.17}, "sites": [["Sr", "2e", 0.2361, 0.25, 0.2401], ["Pt", "2e", 0.2666, 0.25, 0.6265], ["Pt", "2e", 0.8322, 0.25, 0.9989], ["Bi", "2e", 0.3142, 0.25, 0.8845], ["Bi", "2e", 0.752, 0.25, 0.5078]], "relaxed_in": "r²SCAN+rVV10", "starting_structure": "a calculated one, made by putting other elements into a structure from the Materials Project or the Crystallography Open Database and relaxing it with the learned potential PET-OMat"}, "ground_state": {"method": "r²SCAN+rVV10", "program": "our DFT code", "energy_above_hull_meV_per_atom": 25, "magnetic_order": "none"}, "notes_on_the_results": {"notes": ["The remaining notes are on the crystal's structure and ground state.", "Learned potentials relaxed some other structures of this formula and put them higher, and DFT didn't calculate them, so one may still be lower."]}, "run_times": {"this_property": ["Our DFT code, r²SCAN+rVV10 single point with Bader charges (10 atoms, 360 k-points): 18 s on 16 vCPUs (AMD EPYC)."]}}